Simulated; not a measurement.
{"formula": "BaAgPdF6", "space_group": "P1", "property": "magnetic ordering temperature, exchange couplings and magnons", "method": {"name": "r²SCAN fit to collinear orders' energies, with a classical Monte Carlo", "program": "The DFT code and UppASD 6.0.2", "known_error": "On insulators in our tests, it came within a quarter of the measured ordering temperature for 8 of 17, and was mostly too high."}, "notes": ["The couplings are from the energies of collinear orders, with the relaxed crystal held. 28 runs were made, in cells of up to 36 atoms. The k-meshes have 24 to 48 points.", "The magnons are from linear spin-wave theory without anisotropy.", "The Curie–Weiss temperature is much rougher than an ordering temperature, and can have the wrong sign where couplings compete.", "A coupling's neighbours are the number of such pairs that an atom of its first site has, on average.", "With the same couplings, quantum spins S would have mean-field and Curie–Weiss temperatures (S + 1)/S times as large as these classical ones.", "The remaining notes are on the crystal's structure and ground state.", "r²SCAN can choose the wrong magnetic order, or give one to a crystal that really has none."], "caution": "The crystal's structure or ground state is in some doubt; see the notes after the results.", "values": {"neel_temperature_K": 3.3, "mean_field_temperature_K": 5.2, "curie_weiss_temperature_K": -4.9, "model_keeps_the_order": true, "magnon_bandwidth_meV": 2.8, "fastest_magnon_speed_km_per_s": 2.1, "slowest_magnon_speed_km_per_s": 0.44, "mean_spins_with_what_they_induce_μB": {"Pd": 1.0}, "chief_couplings": [{"pair": "Pd–Pd", "distance_Å": 4.39, "neighbours": 2, "spins": "parallel", "J_meV": 0.01}, {"pair": "Pd–Pd", "distance_Å": 5.64, "neighbours": 2, "spins": "parallel", "J_meV": 0.01}, {"pair": "Pd–Pd", "distance_Å": 5.85, "neighbours": 2, "spins": "opposed", "J_meV": -0.32}, {"pair": "Pd–Pd", "distance_Å": 5.94, "neighbours": 2, "spins": "opposed", "J_meV": -0.28}, {"pair": "Pd–Pd", "distance_Å": 7.15, "neighbours": 2, "spins": "parallel", "J_meV": -0.01}, {"pair": "Pd–Pd", "distance_Å": 7.33, "neighbours": 2, "spins": "opposed", "J_meV": 0.02}, {"pair": "Pd–Pd", "distance_Å": 7.41, "neighbours": 2, "spins": "opposed", "J_meV": -0.07}]}, "structure": {"cell": {"a": 4.39, "b": 5.641, "c": 5.853, "alpha": 62.23, "beta": 89.82, "gamma": 90.1}, "sites": [["Ag", "1a", 0, 0, 0], ["Ba", "1a", 0.4363, 0.3428, 0.3136], ["Pd", "1a", 0.7182, 0.6737, 0.6563], ["F", "1a", 0.4748, 0.8888, 0.2895], ["F", "1a", 0.4758, 0.7973, 0.8618], ["F", "1a", 0.4789, 0.3432, 0.7719], ["F", "1a", 0.9472, 0.0093, 0.5568], ["F", "1a", 0.9498, 0.5609, 0.4343], ["F", "1a", 0.9467, 0.4179, 0.0245]], "relaxed_in": "r²SCAN", "starting_structure": "a calculated one from the Alexandria database"}, "ground_state": {"method": "r²SCAN", "program": "dft", "energy_above_hull_meV_per_atom": 20, "magnetic_order": "antiferromagnetic"}, "notes_on_the_results": {"notes": ["They are fitted to E = −Σ J e·e over pairs of unit vectors, so a positive J favours parallel spins. There are 11 couplings, out to 8.8 Å, which take in those of longer bonds. Of the couplings, 4 are too small to tell from none, and taken as none. The fit misses the energies by 0.00 meV per spin, where those energies span 1.3 meV per spin.", "All of one atom's couplings add up to: Pd +1.34 meV. In such a sum each counts as positive where it favours this order. In the model, parallel spins lie 1.3 meV per spin above this order, with the structure held.", "In the model this order is stable against every small turn, so no spiral, canting or other order lies lower.", "The remaining notes are on the crystal's structure and ground state.", "Without a U, the gap in r²SCAN of a compound with moments on an open d shell can be several times too narrow."]}, "run_times": {"this_property": ["r²SCAN single point, 28 runs (spin-polarised): from 9 s (18 atoms, 36 k-points) to 35 s (36 atoms, 24 k-points) on 16 vCPUs (AMD EPYC), summing to 10 min.", "UppASD, classical Heisenberg Monte Carlo temperature scan with the model's ground state and spin waves (2 spins and 14 couplings per cell, supercells of some thousands of spins): 15 s on 16 vCPUs (Intel Xeon).", "Together these used 2.8 vCPU-hours."]}}